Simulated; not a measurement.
{"formula": "Hg(OH)F", "space_group": "P2_12_12_1", "property": "Seebeck coefficient against doping and temperature", "of": {"carriers": "electrons"}, "method": {"name": "Boltzmann equation at a constant relaxation time, on r²SCAN's bands with spin–orbit coupling", "program": "The DFT code and BoltzTraP2 26.3.1", "known_error": "In our only tests with gaps over 1 eV in r²SCAN, on three oxides and TiCoSb, whose gaps reach 2.2 eV, it fell short of all 14 measured coefficients, typically by a third."}, "notes": ["BoltzTraP2 interpolated the bands from 176 k-points that symmetry leaves distinct, and misses further points near the edges by about 1 meV.", "Each mass is that of one parabolic band with as many electrons and the same conductivity or Seebeck coefficient.", "The values without an axis are for grains of all orientations side by side.", "While one sign of carrier conducts, the coefficient depends on how the relaxation time changes with energy, and not on its length. The second set of values has scattering in proportion to the density of states, which in doped crystals missed measurements by more, nearly always falling short, and sometimes had the wrong sign.", "The highest power factor is sought among the dopings of 10¹⁷ to 10²¹ per cm³ that give the coefficient the carriers' own sign, and leave the Fermi level within 0.5 eV of the gap.", "Doping only moves the Fermi level in the static crystal's bands, which is crude at 10²¹ per cm³. Phonon drag and polarons are left out, and whether the crystal can be so doped or so heated isn't calculated.", "The remaining notes are on the crystal's structure and ground state.", "The gap in r²SCAN is typically 20 to 30% too narrow, by our tests."], "caution": "Some of these results are doubtful; see the notes after them.", "values": {"net_doping_per_cm3": [1e+18, 1e+19, 1e+20, 1e+21], "seebeck_coefficient_microvolt_per_K": {"300 K": [-430, -237, -81, null], "600 K": [-519, -322, -142, null], "900 K": [-571, -374, -186, null]}, "seebeck_coefficient_with_scattering_by_density_of_states_microvolt_per_K": {"300 K": [-384, -196, -57, null], "600 K": [-474, -279, -108, null], "900 K": [-526, -330, -147, null]}, "seebeck_coefficient_by_axis_microvolt_per_K": {"a": {"300 K": [-429, -236, -80, null], "600 K": [-517, -321, -140, null], "900 K": [-569, -371, -183, null]}, "b": {"300 K": [-433, -240, -83, null], "600 K": [-522, -326, -145, null], "900 K": [-575, -378, -190, null]}, "c": {"300 K": [-430, -237, -81, null], "600 K": [-518, -322, -141, null], "900 K": [-570, -373, -185, null]}}, "conductivity_over_relaxation_time_1e18_per_ohm_m_s": {"300 K": [0.047, 0.47, 4.7, null], "600 K": [0.047, 0.47, 4.7, null], "900 K": [0.047, 0.47, 4.7, null]}, "conductivity_over_relaxation_time_by_axis_1e18_per_ohm_m_s": {"a": {"300 K": [0.044, 0.44, 4.4, null], "600 K": [0.044, 0.44, 4.3, null], "900 K": [0.043, 0.43, 4.2, null]}, "b": {"300 K": [0.034, 0.34, 3.5, null], "600 K": [0.035, 0.35, 3.5, null], "900 K": [0.035, 0.35, 3.6, null]}, "c": {"300 K": [0.064, 0.63, 6.3, null], "600 K": [0.063, 0.63, 6.2, null], "900 K": [0.062, 0.62, 6.2, null]}}, "undoped_seebeck_coefficient_microvolt_per_K": {"900 K": -644}, "undoped_seebeck_coefficient_with_scattering_by_density_of_states_microvolt_per_K": {"900 K": -929}, "undoped_seebeck_coefficient_by_axis_microvolt_per_K": {"a": {"900 K": -722}, "b": {"900 K": -616}, "c": {"900 K": -609}}, "undoped_conductivity_over_relaxation_time_1e18_per_ohm_m_s": {"900 K": 0.00039}, "undoped_conductivity_over_relaxation_time_by_axis_1e18_per_ohm_m_s": {"a": {"900 K": 0.00034}, "b": {"900 K": 0.0003}, "c": {"900 K": 0.00053}}, "undoped_carriers_of_each_sign_per_cm3": {"900 K": 7000000000000000.0}, "fermi_level_above_the_conduction_band_bottom_eV": {"300 K": [-0.06, 0.0, 0.12, null], "600 K": [-0.18, -0.06, 0.11, null], "900 K": [-0.32, -0.14, 0.08, null]}, "conductivity_mass_in_electron_masses": {"300 K": [0.59, 0.59, 0.6, null], "600 K": [0.6, 0.6, 0.6, null], "900 K": [0.6, 0.6, 0.6, null]}, "seebeck_mass_in_electron_masses": {"300 K": [0.61, 0.61, 0.61, null], "600 K": [0.61, 0.61, 0.61, null], "900 K": [0.61, 0.61, 0.61, null]}, "highest_power_factor_over_relaxation_time_1e10_W_per_m_K2_s": {"300 K": 3.4, "600 K": 9.5, "900 K": 17}, "doping_at_that_power_factor_per_cm3": {"300 K": 4e+19, "600 K": 1e+20, "900 K": 2e+20}, "seebeck_coefficient_at_that_power_factor_microvolt_per_K": {"300 K": -129, "600 K": -132, "900 K": -134}, "gap_of_these_bands_eV": 1.62}, "structure": {"cell": {"a": 4.945, "b": 5.969, "c": 6.921}, "sites": [["Hg", "4a", 0.2463, 0.0039, 0.1386], ["O", "4a", 0.0361, 0.9023, 0.3891], ["H", "4a", 0.1397, 0.4893, 0.1081], ["F", "4a", 0.0957, 0.392, 0.6109]], "relaxed_in": "r²SCAN", "starting_structure": "a measured one from the Crystallography Open Database"}, "ground_state": {"method": "r²SCAN", "program": "dft", "energy_above_hull_meV_per_atom": 0, "magnetic_order": "none"}, "notes_on_the_results": {"notes": ["The bands have a gap of 1.62 eV, against a gap of 1.72 eV without spin–orbit coupling.", "Within 0.3 eV of their bottom, the conduction bands have minima at Γ (one valley).", "The undoped values hang on the gap, and the coefficient above all on the assumption that electrons and holes have the same relaxation time. At 900 K they hold only for a perfect crystal, since a real one's defects can outnumber so few carriers. At 900 K the coefficient can be tens of μV/K off, since the sums count no state over 18 kT from the Fermi level. At 300 and 600 K the gap is too wide for the sums to give them.", "A null Seebeck coefficient at one doping is where the Fermi level would lie over 0.5 eV beyond the gap, which wasn't calculated."]}, "run_times": {"this_property": ["r²SCAN+SOC single point with band energies, 3 runs (16 atoms, 48 k-points): from 14 s (bands at 33 k-points) to 50 s (bands at 141 k-points) on 16 vCPUs, summing to 82 s.", "BoltzTraP2, band interpolation and Boltzmann transport (16 atoms, 10 bands, 176 irreducible k-points): 8 s on 4 vCPUs (AMD EPYC).", "BoltzTraP2, band interpolation and search for valleys (16 atoms, 10 bands, 176 irreducible k-points): 4 s on 4 vCPUs (AMD EPYC).", "Together these used 23 vCPU-minutes."]}}